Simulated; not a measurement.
{"formula": "RhAuAl2", "space_group": "Amm2", "property": "optical response and colour of a metal", "method": {"name": "r²SCAN", "program": "dft", "known_error": "In our tests on 21 metals, its reflectance near 633 nm missed the measured one by 4 percentage points in the median, but by 19 to 28 in copper, TiN and AuAl₂, and in an earlier test by 38 in VN."}, "notes": ["The spectrum is that of independent particles, without local fields or spin–orbit coupling. The free electrons' damping isn't calculated, but taken as 0.1 eV. The transitions between bands are smeared by 0.1 eV, and their lifetimes, which would smooth peaks and dips, are left out.", "A reflectance is a flat surface's at normal incidence, and the colour is that of its mirror reflection in daylight. They and ε are means over polarisations. The film is free-standing and has that mean ε, and the sunlight is AM1.5G. The sphere is far smaller than the wavelength, and a value for a range is a mean over photon energy.", "r²SCAN puts the filled d bands of Au too high, so any transitions from them begin too low, in a true metal by some tenths of an eV.", "The lowest plasmon is taken as the first energy at which ε₁ rises through zero with an ε₂ under 2, or under 5 if that zero is sharp. The strongest peak of energy loss can lie far higher. Over 8 eV ε₁ often grazes zero, so the plasmon can be many eV wide, and another zero could have counted. Its energy hasn't been tested against measurement."], "structure": {"cell": {"a": 2.907, "b": 3.048, "c": 13.826}, "sites": [["Rh", "2a", 0, 0, 0], ["Au", "2a", 0, 0, 0.2277], ["Al", "2b", 0.5, 0, 0.3899], ["Al", "2b", 0.5, 0, 0.6059]], "relaxed_in": "r²SCAN", "starting_structure": "a calculated one from the Alexandria database"}, "values": {"unscreened_plasma_energy_of_free_electrons_eV": 5.52, "least_unscreened_plasma_energy_over_polarisations_eV": 5.28, "polarisation_of_plasmon_and_onset": "none, as they are those of the mean ε", "lowest_plasmon_eV": 18.33, "interband_onset_eV": null, "reflectance_percent": {"450 nm": 50, "550 nm": 55, "633 nm": 56, "650 nm": 57}, "permittivity_at_633_nm": {"ε1": -7.1, "ε2": 15}, "interband_ε2": {"0.5 eV": 68, "0.75 eV": 50, "1 eV": 31, "1.25 eV": 29, "1.5 eV": 21, "2 eV": 14, "3 eV": 10, "5 eV": 7.4}, "plasmonic_quality_−ε1/ε2_at_633_nm": 0.48, "colour_CIELAB": {"L*": 79, "a*": -1, "b*": 5, "C*": 5}, "sunlight_absorbed_by_an_opaque_piece_percent": 35, "daylight_through_a_10_nm_film_percent": 31, "width_of_hyperbolic_range_eV": 0.0, "absorption_of_a_small_sphere_in_water_um2_per_um3": {"400 to 700 nm": 21, "700 to 1350 nm": 5.6}, "mean_interband_ε2_from_800_to_2500_nm": 38}, "ground_state": {"method": "r²SCAN", "program": "dft", "energy_above_hull_meV_per_atom": 84, "magnetic_order": "none"}, "notes_on_the_results": {"notes": ["The free electrons' plasma energy is 5.52 eV (5.5 along a, 5.7 along b and 5.3 along c). The mean ε₁ first rises through zero at 3.62 eV, but with an ε₂ of 8.4 that is too damped to count as a plasmon. The lowest zero that is sharp, or has little loss, is the plasmon at 18.33 eV.", "Up to 8 eV, the mean ε₂ of the transitions between bands has a local peak of 70 at 0.4 eV. It is already over 1 at 0.3 eV, the lowest energy that is looked at, so no onset is given. A clear window, in which it stays under 1 just above the plasmon, is looked for only where the plasmon lies under 5 eV.", "At 633 nm, by axis, ε is 2.4 + 8.0i along a, −11 + 12i along b and −13 + 24i along c. Depending on the polarisation, it reflects 34% along a, 68% along b and 68% along c, a contrast of 34 points.", "Between 0.5 and 5 eV, a small sphere of it in water absorbs with its most prominent peak at 1.75 eV, where its cross-section for each volume is 15 μm² per μm³ and ε is −3.3 + 6.0i for the polarisation that absorbs most. By 5 eV that cross-section has risen further, to 58. The sphere's plasmon needs ε₁ near −3.5 and a small ε₂.", "From 3.44 eV to 6.82 eV, ε₁ is negative for one polarisation and positive for another, and that is the widest of several such stretches. But to count as hyperbolic it has to be larger in size than ε₂ in both, and no such range is 0.05 eV wide. Within that stretch it comes nearest at 4.88 eV, where ε is 0.84 + 7.4i along a, 2.3 + 6.7i along b and −2.5 + 7.7i along c."]}, "run_times": {"this_property": ["r²SCAN single point with independent-particle optics (4 atoms, 1,056 k-points, 528-point k-mesh for the optics, 47 bands, k·p interpolation between the k-points): 63 s on 4 vCPUs (Intel Xeon)."]}}